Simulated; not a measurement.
{"formula": "PuSn2", "space_group": "I4_1/amd", "property": "Mössbauer parameters", "of": {"nucleus": "119Sn"}, "method": {"name": "r²SCAN", "program": "dft", "known_error": "In our tests its isomer shifts missed 27 measured ones by 0.12 mm/s on average, and its splittings were typically a quarter off, and too large for tin(II)."}, "notes": ["The parameters are for atoms at rest. Velocities are for the γ ray of 23.87 keV. The splitting has the sign of eQVzz, for the excited level's tabulated quadrupole moment Q of −132 mb (Stone, IAEA, INDC(NDS)-0833, 2021). A site's number counts its element's sites in the structure's order.", "The hyperfine field rests on the calculated magnetic order, leaves out its orbital and dipolar parts, and isn't given as a value. At Sb in Pd₂MnSb it was 15% too large (Phys. Rev. C 13, OSTI 7362589).", "The isomer shift is against CaSnO₃ or SnO₂, from the density at the nucleus by a straight line that is fitted to the measured shifts of 27 sites. How well it ranks similar crystals hasn't been tested.", "Spin–orbit coupling is left out, which can move the gradients at and beside Pu and Sn. In our tests it moved some heavy elements' by next to nothing, and Bi's in Bi₂Se₃ by over half.", "The gradients are those of the magnetic state, whose order, uneven filling of the orbitals or slight distortion can give a site a gradient or an asymmetry that the structure's symmetry forbids.", "Where the asymmetry is near 1, the signs and Vzz's axis say little.", "A range runs over a site's atoms, which the magnetic state makes differ.", "The remaining notes are on the crystal's structure and ground state.", "A partly filled 5f shell has several states in r²SCAN, and a calculation can end in one that is up to 0.1 eV per atom above the lowest, with another gap and another ranking of the magnetic orders. In our tests, r²SCAN's volumes for metals with moments on plutonium ran from 6% too small to 10% too large.", "The ground state's moments on plutonium are the spins alone, without the orbital moments that spin–orbit coupling brings. The real moments on plutonium, and their order, may be quite different, and in many such metals they vanish.", "DFT can miss strong correlation in the 5f bands of plutonium, so the real states at the Fermi level may be quite different.", "r²SCAN can give a metal moments that are too large, or that the real one lacks, and can choose the wrong order."], "caution": "The crystal's structure or ground state is in some doubt; see the notes after the results.", "values": {"sites": {"Sn1": {"isomer_shift_mm_per_s": 2.33, "quadrupole_splitting_mm_per_s": -1.88, "Vzz_1e21_V_per_m2": 22.7, "asymmetry": {"from": 0.03, "to": 0.09}, "Vzz_axis": "at right angles to c", "contact_hyperfine_field_T": null}, "Sn2": {"isomer_shift_mm_per_s": {"from": 2.16, "to": 2.2}, "quadrupole_splitting_mm_per_s": {"from": -2.0, "to": 1.95}, "Vzz_1e21_V_per_m2": {"from": -20.8, "to": 21.2}, "asymmetry": {"from": 0.93, "to": 0.95}, "contact_hyperfine_field_T": null}}, "mean_isomer_shift_mm_per_s": 2.25}, "structure": {"origin_choice": 2, "cell": {"a": 4.613, "c": 29.579}, "sites": [["Pu", "8e", 0, 0.25, 0.2995], ["Sn", "8e", 0, 0.25, 0.1236], ["Sn", "8e", 0, 0.25, 0.7879]], "relaxed_in": "r²SCAN", "starting_structure": "a calculated one from the Materials Project"}, "ground_state": {"method": "r²SCAN", "program": "dft", "energy_above_hull_meV_per_atom": 10, "magnetic_order": "antiferromagnetic"}, "notes_on_the_results": {"notes": ["At Sn1 the calculation gives a contact hyperfine field of size 1.0 to 25.6 T.", "At Sn2 the calculation gives a contact hyperfine field of size 1.6 to 11.1 T.", "By Löwdin's projections, Sn1's valence shell holds 1.34 s and 2.39 p electrons, of which the p orbital along the axis of Vzz holds 0.66 electrons, and the two across it 0.86 each on average; Sn2's valence shell holds 1.32 s and 2.50 p electrons, of which the p orbital along the axis of Vzz holds 0.69 electrons, and the two across it 0.90 each on average. These counts move charge from anions to cations, so they compare only between sites with like neighbours, and to about 0.03 electron. In our tests such counts followed large changes of a gradient, but not always those of about 10%. In a few test crystals an s electron was worth about +3.6 mm/s of shift, and a p electron −0.4.", "The remaining notes are on the crystal's structure and ground state.", "In its magnetic order, a distortion strains the crystal by up to 0.5% and shifts atoms by up to 0.03 Å, which is averaged out in the structure that is given."]}, "run_times": {"this_property": ["r²SCAN single point with electric field gradients, 2 runs (24 atoms, spin-polarised): 5.5 min (192 k-points) and 12 min (360 k-points) on 16 vCPUs (AMD EPYC).", "r²SCAN single point (24 atoms, 192 k-points, spin-polarised): 4.2 min on 16 vCPUs (AMD EPYC).", "Together these used 5.7 vCPU-hours."]}}